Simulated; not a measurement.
{"formula": "Ba3SrO4", "space_group": "Cmmm", "property": "Seebeck coefficient against doping and temperature", "of": {"carriers": "electrons"}, "method": {"name": "Boltzmann equation at a constant relaxation time, on HSE06's bands with spin–orbit coupling, as our own script fitted them to its levels and r²SCAN's", "program": "The DFT code and BoltzTraP2 26.3.1"}, "notes": ["BoltzTraP2 interpolated the bands from 278 k-points that symmetry leaves distinct, and misses further points near the edges by about 2 meV.", "Each mass is that of one parabolic band with as many electrons and the same conductivity or Seebeck coefficient.", "The values without an axis are for grains of all orientations side by side.", "While one sign of carrier conducts, the coefficient depends on how the relaxation time changes with energy, and not on its length. The second set of values has scattering in proportion to the density of states, which in doped crystals missed measurements by more, nearly always falling short, and sometimes had the wrong sign.", "The highest power factor is sought among the dopings of 10¹⁷ to 10²¹ per cm³ that give the coefficient the carriers' own sign, and leave the Fermi level within 0.5 eV of the gap.", "Doping only moves the Fermi level in the static crystal's bands, which is crude at 10²¹ per cm³. Phonon drag and polarons are left out, and whether the crystal can be so doped or so heated isn't calculated.", "The remaining notes are on the crystal's structure and ground state.", "The gap in r²SCAN is typically 20 to 30% too narrow, by our tests."], "caution": "Some of these results are doubtful; see the notes after them.", "values": {"net_doping_per_cm3": [1e+18, 1e+19, 1e+20, 1e+21], "seebeck_coefficient_microvolt_per_K": {"300 K": [-471, -282, -131, -37], "600 K": [-591, -394, -210, -71], "900 K": [-652, -454, -262, -101]}, "seebeck_coefficient_with_scattering_by_density_of_states_microvolt_per_K": {"300 K": [-373, -189, -77, -23], "600 K": [-503, -309, -147, -47], "900 K": [-577, -381, -200, -70]}, "seebeck_coefficient_by_axis_microvolt_per_K": {"a": {"300 K": [-479, -290, -134, -37], "600 K": [-596, -399, -213, -71], "900 K": [-655, -457, -264, -101]}, "b": {"300 K": [-459, -270, -125, -36], "600 K": [-582, -386, -205, -70], "900 K": [-646, -449, -258, -100]}, "c": {"300 K": [-480, -290, -134, -37], "600 K": [-596, -399, -213, -72], "900 K": [-656, -458, -265, -103]}}, "conductivity_over_relaxation_time_1e18_per_ohm_m_s": {"300 K": [0.052, 0.52, 5.2, 51], "600 K": [0.052, 0.52, 5.2, 51], "900 K": [0.052, 0.52, 5.2, 51]}, "conductivity_over_relaxation_time_by_axis_1e18_per_ohm_m_s": {"a": {"300 K": [0.046, 0.46, 4.8, 49], "600 K": [0.048, 0.48, 4.9, 49], "900 K": [0.049, 0.49, 4.9, 49]}, "b": {"300 K": [0.063, 0.62, 5.7, 53], "600 K": [0.057, 0.57, 5.6, 53], "900 K": [0.055, 0.55, 5.5, 53]}, "c": {"300 K": [0.047, 0.48, 5.0, 51], "600 K": [0.05, 0.5, 5.1, 51], "900 K": [0.05, 0.51, 5.1, 51]}}, "fermi_level_above_the_conduction_band_bottom_eV": {"300 K": [-0.07, 0.0, 0.09, 0.34], "600 K": [-0.2, -0.08, 0.06, 0.33], "900 K": [-0.36, -0.18, 0.01, 0.32]}, "conductivity_mass_in_electron_masses": {"300 K": [0.54, 0.54, 0.55, 0.55], "600 K": [0.54, 0.54, 0.55, 0.55], "900 K": [0.55, 0.55, 0.55, 0.55]}, "seebeck_mass_in_electron_masses": {"300 K": [0.84, 0.88, 1.1, 1.2], "600 K": [1.1, 1.1, 1.1, 1.2], "900 K": [1.1, 1.1, 1.2, 1.2]}, "highest_power_factor_over_relaxation_time_1e10_W_per_m_K2_s": {"300 K": 9.3, "600 K": 28, "900 K": 53}, "doping_at_that_power_factor_per_cm3": {"300 K": 2e+20, "600 K": 4e+20, "900 K": 7e+20}, "seebeck_coefficient_at_that_power_factor_microvolt_per_K": {"300 K": -102, "600 K": -120, "900 K": -124}, "gap_of_these_bands_eV": 3.3}, "structure": {"cell": {"a": 7.719, "b": 10.903, "c": 3.853}, "sites": [["Ba", "2a", 0, 0, 0], ["Ba", "4f", 0.25, 0.25, 0.5], ["Sr", "2b", 0.5, 0, 0], ["O", "4h", 0.2595, 0, 0.5], ["O", "4i", 0, 0.2559, 0]], "relaxed_in": "r²SCAN", "starting_structure": "a calculated one from the Alexandria database"}, "ground_state": {"method": "r²SCAN", "program": "dft", "energy_above_hull_meV_per_atom": 24, "magnetic_order": "none"}, "notes_on_the_results": {"notes": ["The bands are r²SCAN's, corrected by a fit to HSE06's own levels at 50 k-points. Near the edges the fit misses a point that is left out of it by about 3 meV, on average.", "The bands have a gap of 3.30 eV, against a gap of 2.35 eV in r²SCAN with spin–orbit coupling.", "Within 0.3 eV of their bottom, the conduction bands have minima at the zone-boundary point k = (0, 1, 0.5) (one valley), at Γ (one valley, 0.04 eV higher) and at the zone-boundary point k = (0, 1, 0.5) (one valley, 0.08 eV higher). Here k is in the reciprocal axes of the conventional cell. Valleys with a barrier of under 15 meV between them count as one."], "on_the_method": {"known_error": "In our only tests with gaps over 1 eV in r²SCAN, on three oxides and TiCoSb, whose gaps reach 2.2 eV, it fell short of all 14 measured coefficients, typically by a third."}}, "run_times": {"this_property": ["r²SCAN+SOC single point with band energies, 3 runs (8 atoms, 54 k-points): from 14 s (bands at 48 k-points) to 29 s (bands at 198 k-points) on 16 vCPUs (AMD EPYC), summing to 57 s.", "r²SCAN+SOC single point with band energies, 2 runs (8 atoms, 54 k-points): 17 s (bands at 5 k-points) and 26 s (bands at 12 k-points) on 4 vCPUs (AMD EPYC).", "Gaussian-process model of a hybrid's correction to the bands, 3 runs: 2 s each on 4 vCPUs (AMD EPYC), summing to 6 s.", "HSE06+SOC single point with band energies, 2 runs (8 atoms, 45 k-points, light settings): 62 s (bands at 21 k-points) and 67 s (bands at 17 k-points) on 16 vCPUs (AMD EPYC).", "BoltzTraP2, band interpolation and Boltzmann transport (8 atoms, 9 bands, 278 irreducible k-points): 6 s on 4 vCPUs (AMD EPYC).", "BoltzTraP2, band interpolation and search for valleys (8 atoms, 9 bands, 278 irreducible k-points): 4 s on 4 vCPUs (AMD EPYC).", "Together these used 54 vCPU-minutes."]}}